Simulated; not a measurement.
{"series": "the step H in the O vacancy + H on a nearby anion → the vacancy + H₂, in a cell of charge +2, at the O vacancy of amorphous Al₂O₃ in a stack of amorphous Al₂O₃ on amorphous In₃GaZn₂O₈, by its depth at interface 2, amorphous In₃GaZn₂O₈ over amorphous Al₂O₃", "what_changes": "its depth, and with it the local bonds and strain, which differ from site to site", "about": "These values are gathered from the members' own records, and the series may have further members that aren't given here. A pair of members is compared in the methods that have both. The methods disagree on it if two put it in opposite orders, each by more than any stated margin, and it's otherwise too close to tell if one is within that margin. Signs are counted likewise. A percentage is null where the mean size is within the margin. Agreement between methods doesn't show that they're right.", "quantities": [{"quantity": "the barrier from the start, in eV", "methods_and_checks": ["Plane-wave PAW DFT, with waves that fade out about a cutoff of 510 eV and end at 561, the one k-point (¼, ¼, ¼) and 0.01 eV of Gaussian smearing. A learned potential proposed each route, and r²SCAN and HSE06 each relaxed its ends and its elastic band, unless a member's note says otherwise. The other hybrids are single points on HSE06's path, and the other functionals on r²SCAN's. Each member has its own lowest route, so the partner atoms can differ, as well as what the series changes. A route has a start and an end. Each is this route's own local minimum, with the reactants or the products side by side, and their lowest form can lie well under it. Against 10 measured activation energies of H₂'s reaction with dangling bonds and of the H's loss, with zero-point terms, HSE06 was 0.35 eV off on average (16% of their size). That missed our marks, but beat predicting no change between like cases. The others' mean misses were: HISS 0.36 eV (17%), r²SCAN 0.39 eV (18%). At the Si and Ge of a channel, its barriers counted from H₂ in the gas were on average 0.33 eV too low (21%), and its energies to free an H atom 0.48 eV too high (18%). Some of the measured barriers count from H₂ dissolved in the oxide, which could move that first error by 0.1 eV (6%) either way. Those are all in Si, SiGe, SiC or SiO₂, and no other material's, passivant's or step's energy was checked."], "members": [{"member": "at a depth of 0.4 Å (O214, which was bonded to two Al and one In)", "HSE06": 0.82, "HISS": 0.84, "r²SCAN": 0.78}, {"member": "at a depth of 1.4 Å (O194, which was bonded to three Al)", "note": "In r²SCAN another route's start, with the reactants placed otherwise, lies 0.32 eV under this one's, so the barrier from there is that much higher. In r²SCAN another route's end, with the products placed otherwise, lies 0.33 eV under this one's, so the barrier from there is that much higher.", "HSE06": 1.19, "HISS": 1.25, "r²SCAN": 1.08}, {"member": "at a depth of 2.1 Å (O73, which was bonded to two Al)", "note": "In r²SCAN another route's start, with the reactants placed otherwise, lies 0.14 eV under this one's, so the barrier from there is that much higher. The two paths differ in whether Zn46–O92 and In35–O65 change, so some of the functionals' spread may come from that.", "HSE06": 0.81, "HISS": 0.88, "r²SCAN": 0.7}, {"member": "at a depth of 5.1 Å (O234, which was bonded to three Al)", "note": "In HSE06 and r²SCAN the end's H₂ is stretched, so it is bound to the site and not free. In HSE06 and r²SCAN the program warned that an end may lie above its minimum, which would make the barrier from it too low. The two paths differ in whether Ga11–O264, Zn44–O104, Al161–O255 and Zn44–O264 change, so some of the functionals' spread may come from that.", "HSE06": 1.01, "HISS": 1.11, "r²SCAN": 0.93}], "agreement": {"margin": 0.05, "all methods": {"on_each_member's_sign": {"agree": 4, "disagree": 0}, "on_each_pair's_order": {"agree": 5, "disagree": 0, "too_close_to_tell": 1}}, "HISS against HSE06": {"on_each_member's_sign": {"agree": 4, "disagree": 0}, "on_each_pair's_order": {"agree": 5, "disagree": 0, "too_close_to_tell": 1}, "mean_difference": 0.0625, "mean_absolute_difference_as_percent_of_the_mean_size": 6.5, "mean_absolute_difference_in_changes_between_members_as_percent_of_their_mean_size": 18.8}, "r²SCAN against HSE06": {"on_each_member's_sign": {"agree": 4, "disagree": 0}, "on_each_pair's_order": {"agree": 5, "disagree": 0, "too_close_to_tell": 1}, "mean_difference": -0.085, "mean_absolute_difference_as_percent_of_the_mean_size": 8.9, "mean_absolute_difference_in_changes_between_members_as_percent_of_their_mean_size": 18.0}}}, {"quantity": "the reverse barrier, in eV", "methods_and_checks": ["Plane-wave PAW DFT, with waves that fade out about a cutoff of 510 eV and end at 561, the one k-point (¼, ¼, ¼) and 0.01 eV of Gaussian smearing. A learned potential proposed each route, and r²SCAN and HSE06 each relaxed its ends and its elastic band, unless a member's note says otherwise. The other hybrids are single points on HSE06's path, and the other functionals on r²SCAN's. Each member has its own lowest route, so the partner atoms can differ, as well as what the series changes. A route has a start and an end. Each is this route's own local minimum, with the reactants or the products side by side, and their lowest form can lie well under it. Against 10 measured activation energies of H₂'s reaction with dangling bonds and of the H's loss, with zero-point terms, HSE06 was 0.35 eV off on average (16% of their size). That missed our marks, but beat predicting no change between like cases. The others' mean misses were: HISS 0.36 eV (17%), r²SCAN 0.39 eV (18%). At the Si and Ge of a channel, its barriers counted from H₂ in the gas were on average 0.33 eV too low (21%), and its energies to free an H atom 0.48 eV too high (18%). Some of the measured barriers count from H₂ dissolved in the oxide, which could move that first error by 0.1 eV (6%) either way. Those are all in Si, SiGe, SiC or SiO₂, and no other material's, passivant's or step's energy was checked."], "members": [{"member": "at a depth of 0.4 Å (O214, which was bonded to two Al and one In)", "HSE06": 0.31, "HISS": 0.39, "r²SCAN": 0.29}, {"member": "at a depth of 1.4 Å (O194, which was bonded to three Al)", "note": "In r²SCAN another route's start, with the reactants placed otherwise, lies 0.32 eV under this one's, so the barrier from there is that much higher. In r²SCAN another route's end, with the products placed otherwise, lies 0.33 eV under this one's, so the barrier from there is that much higher.", "HSE06": 0.45, "HISS": 0.48, "r²SCAN": 0.4}, {"member": "at a depth of 2.1 Å (O73, which was bonded to two Al)", "note": "In r²SCAN another route's start, with the reactants placed otherwise, lies 0.14 eV under this one's, so the barrier from there is that much higher. The two paths differ in whether Zn46–O92 and In35–O65 change, so some of the functionals' spread may come from that.", "HSE06": 0.72, "HISS": 0.91, "r²SCAN": 0.6}, {"member": "at a depth of 5.1 Å (O234, which was bonded to three Al)", "note": "In HSE06 and r²SCAN the end's H₂ is stretched, so it is bound to the site and not free. In HSE06 and r²SCAN the program warned that an end may lie above its minimum, which would make the barrier from it too low. The two paths differ in whether Ga11–O264, Zn44–O104, Al161–O255 and Zn44–O264 change, so some of the functionals' spread may come from that.", "HSE06": 0.07, "HISS": 0.13, "r²SCAN": 0.06}], "agreement": {"margin": 0.05, "all methods": {"on_each_member's_sign": {"agree": 4, "disagree": 0}, "on_each_pair's_order": {"agree": 6, "disagree": 0}}, "HISS against HSE06": {"on_each_member's_sign": {"agree": 4, "disagree": 0}, "on_each_pair's_order": {"agree": 6, "disagree": 0}, "mean_difference": 0.09, "mean_absolute_difference_as_percent_of_the_mean_size": 23.2, "mean_absolute_difference_in_changes_between_members_as_percent_of_their_mean_size": 23.9}, "r²SCAN against HSE06": {"on_each_member's_sign": {"agree": 4, "disagree": 0}, "on_each_pair's_order": {"agree": 6, "disagree": 0}, "mean_difference": -0.05, "mean_absolute_difference_as_percent_of_the_mean_size": 12.9, "mean_absolute_difference_in_changes_between_members_as_percent_of_their_mean_size": 17.2}}}, {"quantity": "the reaction energy, in eV", "methods_and_checks": ["Plane-wave PAW DFT, with waves that fade out about a cutoff of 510 eV and end at 561, the one k-point (¼, ¼, ¼) and 0.01 eV of Gaussian smearing. A learned potential proposed each route, and r²SCAN and HSE06 each relaxed its ends and its elastic band, unless a member's note says otherwise. The other hybrids are single points on HSE06's path, and the other functionals on r²SCAN's. Each member has its own lowest route, so the partner atoms can differ, as well as what the series changes. A route has a start and an end. Each is this route's own local minimum, with the reactants or the products side by side, and their lowest form can lie well under it. Against 10 measured activation energies of H₂'s reaction with dangling bonds and of the H's loss, with zero-point terms, HSE06 was 0.35 eV off on average (16% of their size). That missed our marks, but beat predicting no change between like cases. The others' mean misses were: HISS 0.36 eV (17%), r²SCAN 0.39 eV (18%). At the Si and Ge of a channel, its barriers counted from H₂ in the gas were on average 0.33 eV too low (21%), and its energies to free an H atom 0.48 eV too high (18%). Some of the measured barriers count from H₂ dissolved in the oxide, which could move that first error by 0.1 eV (6%) either way. Those are all in Si, SiGe, SiC or SiO₂, and no other material's, passivant's or step's energy was checked."], "members": [{"member": "at a depth of 0.4 Å (O214, which was bonded to two Al and one In)", "HSE06": 0.51, "HISS": 0.45, "r²SCAN": 0.49}, {"member": "at a depth of 1.4 Å (O194, which was bonded to three Al)", "note": "In r²SCAN another route's start, with the reactants placed otherwise, lies 0.32 eV under this one's, so the barrier from there is that much higher. In r²SCAN another route's end, with the products placed otherwise, lies 0.33 eV under this one's, so the barrier from there is that much higher.", "HSE06": 0.74, "HISS": 0.77, "r²SCAN": 0.68}, {"member": "at a depth of 2.1 Å (O73, which was bonded to two Al)", "note": "In r²SCAN another route's start, with the reactants placed otherwise, lies 0.14 eV under this one's, so the barrier from there is that much higher. The two paths differ in whether Zn46–O92 and In35–O65 change, so some of the functionals' spread may come from that.", "HSE06": 0.09, "HISS": -0.04, "r²SCAN": 0.1}, {"member": "at a depth of 5.1 Å (O234, which was bonded to three Al)", "note": "In HSE06 and r²SCAN the end's H₂ is stretched, so it is bound to the site and not free. In HSE06 and r²SCAN the program warned that an end may lie above its minimum, which would make the barrier from it too low. The two paths differ in whether Ga11–O264, Zn44–O104, Al161–O255 and Zn44–O264 change, so some of the functionals' spread may come from that.", "HSE06": 0.94, "HISS": 0.98, "r²SCAN": 0.87}], "agreement": {"margin": 0.05, "all methods": {"on_each_member's_sign": {"agree": 3, "disagree": 0, "too_close_to_tell": 1}, "on_each_pair's_order": {"agree": 6, "disagree": 0}}, "HISS against HSE06": {"on_each_member's_sign": {"agree": 3, "disagree": 0, "too_close_to_tell": 1}, "on_each_pair's_order": {"agree": 6, "disagree": 0}, "mean_difference": -0.03, "mean_absolute_difference_as_percent_of_the_mean_size": 11.4, "mean_absolute_difference_in_changes_between_members_as_percent_of_their_mean_size": 21.6}, "r²SCAN against HSE06": {"on_each_member's_sign": {"agree": 4, "disagree": 0}, "on_each_pair's_order": {"agree": 6, "disagree": 0}, "mean_difference": -0.035, "mean_absolute_difference_as_percent_of_the_mean_size": 7.0, "mean_absolute_difference_in_changes_between_members_as_percent_of_their_mean_size": 10.1}}}]}